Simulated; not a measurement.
{"formula": "BaTiO3", "space_group": "R3m", "property": "point defect", "of": {"defect": "K on Ba's site"}, "method": {"name": "DD-RSH-CAM supercell at one k-point, with the atoms relaxed from where r²SCAN left them after a search in PBEsol, and corrected for its size, with r²SCAN's changes of energy in a larger supercell of 130 atoms", "program": "VASP 6.6.1, with our DFT code for the band gap and the permittivities, and pydefect 0.10.1 for the correction", "known_error": "Four deep acceptors' levels were 0.4 to 1.2 eV deeper than measured; those tests had no larger supercell and no relaxation in the hybrid."}, "notes": ["Charges from +1 to −1 were calculated, in a supercell of 60 atoms whose images lie 9.8 Å apart. There, at one mean-value k-point, away from Γ, VASP relaxed 17 defect structures with PBEsol, and then, with r²SCAN, the best at each charge that the defect held. A relaxation stops, often at its first step in the second functional, once it is predicted to gain under 4 meV more in the first or 8 meV in the second, and that gain is counted. One that runs out of steps may have up to 50 meV left. The size correction (after Kumagai and Oba) uses a static permittivity of 24 to 46 by axis.", "This K has no valence electron left to give once the defect's charge is −1, so at +1 the further holes are on the host's atoms, some of which may have formed a new bond. Only the nearest neighbours are listed, so longer bonds may be left out.", "The remaining notes are on the crystal's structure and ground state.", "The gap in r²SCAN is typically 20 to 30% too narrow, by our tests."], "caution": "Some of these results are doubtful; see the notes after them.", "values": {"host_band_gap_eV": 5.22, "stable_charges": null, "transition_levels": [{"charges": "+1/0", "above_valence_band_eV": null, "below_conduction_band_eV": null}, {"charges": "0/-1", "above_valence_band_eV": 1.33, "below_conduction_band_eV": 3.89}], "capture_of_a_carrier": {"charge_before": 0, "captures": "electron", "zero_phonon_line_eV": 3.89, "relaxation_energy_eV": 1.29, "mean_phonon_energy_meV": 55, "huang_rhys_factor": 23.5, "classical_barrier_to_nonradiative_capture_eV": 1.32, "emission_peak_if_radiative_eV": 2.61, "emission_width_at_300_K_eV": 0.71}}, "structure": {"cell": {"a": 5.68, "c": 6.994}, "sites": [["Ba", "3a", 0, 0, 0], ["Ti", "3a", 0, 0, 0.4865], ["O", "9b", 0.1635, 0.8365, 0.3496]], "relaxed_in": "r²SCAN", "starting_structure": "a measured one from the Crystallography Open Database"}, "ground_state": {"method": "r²SCAN", "program": "our DFT code", "energy_above_hull_meV_per_atom": 0, "magnetic_order": "none"}, "notes_on_the_results": {"notes": ["VASP then relaxed the perfect cell and three of the defect's structures in DD-RSH-CAM, on the same lattice. The perfect cell's atoms moved by up to 0.03 Å, which gained 0.18 eV, and the defect's structures were given the same moves beforehand. The valence-band top is the perfect cell's highest level, moved by r²SCAN's step from its k-point to the true top. The gap of 5.22 eV is DD-RSH-CAM's by our DFT code on r²SCAN's structure, plus the 0.26 eV by which relaxing widened it at the cell's k-point. DD-RSH-CAM's share of exact exchange falls from 100% at short range to 19% at long range, which is the inverse of the crystal's electronic permittivity, and is half way between at 0.3 Å. Where a band edge is made of d levels whose shell isn't full, DD-RSH-CAM's gap can be far too wide: by 1 to 3 eV in the monoxides from MnO to NiO (Liu et al., 2020, J. Phys.: Condens. Matter 32, 015502). In our tests it is 0.7 eV too wide in TiO₂, whose shell is empty, and in LiCoO₂, whose cobalt has no moment, it is 6.5 eV where HSE06 gives 4.2.", "The study in r²SCAN has these doubts. At a charge of +1, but for the move of the valence-band top to HSE06's, holes are bound hardly more deeply than in the perfect crystal, if at all, and may lie on the host. So that charge isn't counted. Whether a charge more positive than −1 is stable isn't known, since that turns on an energy that this method can't give. The hybrid started only from its structures, so a level beside a charge of +1 isn't settled here either.", "With r²SCAN, VASP also relaxed the states that are stable or nearly so in a larger supercell, of 130 atoms whose images lie 12.7 Å apart, and corrected them likewise. That changed their energies by −0.01 eV at +1, −0.03 eV at 0 and −0.01 eV at −1. DD-RSH-CAM wasn't run in that cell, and its energies at those charges are given the same changes.", "As the Fermi level rises through the gap, the defect's charge seems to go from +1 to 0, then −1. (+1/0) isn't settled, and came out 1.28 eV above the valence-band top and 3.94 eV below the conduction-band bottom. (0/−1) lies 1.33 eV above the valence-band top and 3.89 eV below the conduction-band bottom.", "Counting from the valence-band top, the study from r²SCAN's energies, in HSE06's gap of 4.0 eV, has (+1/−1) at 0.47 eV. That puts (+1/−1) 3.49 eV below HSE06's conduction-band bottom. Not all of that study's levels are settled.", "At a charge of −1, it has 12 O at 2.80 to 2.96 Å and 4 Ti at 3.37 to 3.42 Å, where Ba had 12 O at 2.76 to 2.94 Å and 4 Ti at 3.39 to 3.44 Å. At a charge of 0, with one unpaired electron and 75% of the atoms' spin on one O, it has 12 O at 2.78 to 2.92 Å and 2 Ti at 3.33 to 3.36 Å, where Ba had 12 O at 2.76 to 2.94 Å and 2 Ti at 3.39 to 3.44 Å. At a charge of +1, it has 12 O at 2.56 to 3.14 Å, where Ba had 12 O at 2.76 to 2.94 Å, and one O atom has moved 0.8 Å off its site.", "The defect's own relaxation in DD-RSH-CAM gained 0.11 eV at +1, 0.09 eV at 0 and 0.01 eV at −1.", "At a charge of 0 the defect can capture an electron from the conduction-band bottom, which frees 3.89 eV. The atoms then move, by 2.4 amu^½ Å in mass-weighted distance, and give 1.29 eV to phonons, so the emission peaks at 2.61 eV. Of that relaxation, 0.38 eV is the correction for the cell's size, mostly for the ions' polarisation beyond it. The motion and its forces are only those within the cell. By the forces that set off that motion, the phonons' mean energy is 55 meV, and so the Huang–Rhys factor is 23. That makes the band 0.62 eV wide at half its height in the cold, and 0.71 eV at 300 K. The two states' parabolas cross 1.3 eV up, which is the classical barrier to capture without light. Any error in DD-RSH-CAM's gap passes into these energies. Stiff modes rule the phonons' mean energy, so the Huang–Rhys factor is a lower bound. This hybrid's light wasn't checked against measurement."]}, "run_times": {"this_property": ["Our DFT code, r²SCAN DFPT permittivity and Born charges with their ground state (5 atoms, 128 k-points, 128-point k-mesh for the density and further k-points of its own for the field's response): 5 s on 4 vCPUs (AMD EPYC).", "Our DFT code, RPA@r²SCAN dielectric matrix at one q-point with its ground state (5 atoms, 2×2×2 k-mesh, 585 empty bands, 150 eV screening cutoff): 3 s on 4 vCPUs (AMD EPYC).", "Our DFT code, DD-RSH-CAM single point (5 atoms, 128 k-points): 12 s on 16 vCPUs (AMD EPYC).", "Our DFT code, DD-RSH-CAM's screened stand-in single point with band energies (5 atoms, 128 k-points, bands at 2 k-points): 19 s on 16 vCPUs (AMD EPYC).", "Our DFT code, r²SCAN single point, 2 runs (5 atoms): 6 s (128 k-points) and 8 s (9×9×9 k-mesh) on 4 vCPUs (AMD EPYC).", "Our DFT code, HSE06 single point with band energies (5 atoms, 128 k-points, bands at 2 k-points): 14 s on 16 vCPUs (AMD EPYC).", "Our DFT code, r²SCAN single point with band energies (5 atoms, 250 k-points, bands at 4 k-points): 6 s on 4 vCPUs (AMD EPYC).", "Our DFT code, r²SCAN DFPT Γ-point phonons, permittivity and Born charges with their ground state (5 atoms, 128 k-points, 128-point k-mesh for the density and further k-points of its own for the field's response): 19 s on 4 vCPUs (AMD EPYC).", "pydefect, finite-size charge corrections, 30 runs: 1 to 3 s each on 4 vCPUs, summing to 71 s.", "Its runs, timed or not, include those on the perfect crystal, and the semilocal search for the defect's structures."]}}